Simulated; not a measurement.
{"formula": "Mg2Co2Si", "space_group": "P4/mbm", "property": "relaxed structure and formation energy", "method": {"name": "r²SCAN", "program": "dft", "known_error": "On magnetic metals in our tests, it missed measured formation enthalpies by 0.08 eV per atom and volumes by 2% on average. Its competing phases and elements may have used any of our builds. Put on one zero, their energies agreed within 0.13 meV per atom in nine of ten, but about one magnetic run in fifty ended in another state."}, "notes": ["A learned potential took the relaxation's first steps, and DFT finished it. No distortion of lower symmetry was looked for, except any that an order of spins or orbitals brings, so the crystal may be unstable against one.", "The hull is built from a list of measured and predicted phases of these elements, in the same method. Most of those were relaxed by a learned potential and then loosely by DFT, which in a few left the potential's cell as it was.", "In our tests the cohesive energies of 22 transition metals missed by 0.4 eV per atom on average, and a compound carries its elements' errors in proportion.", "The states at the Fermi level are averaged over about 0.1 eV.", "The formation energy is relative to hcp Mg, ferromagnetic fcc Co (lower in r²SCAN than its usual form) and diamond Si.", "Our list of phases has no other structure of this formula, so none was compared.", "r²SCAN puts the magnetic metals Cr, Fe and Co too low in energy beside many of their compounds, so one that has been made can seem unstable, most of all where that element is among its competing phases. In our tests, the formation energies of CoSb, Co₂P, Zr₂Co, HfCo₂, FeGe, FeSi and Cr₃Si lay about 0.1 to 0.2 eV per atom above measured ones, but those of Pt's alloys with Cr or Fe (CrPt₃, FePt, FePt₃ and Fe₃Pt) lay about as far below.", "r²SCAN can give a metal moments that are too large, or that the real one lacks, and can choose the wrong order."], "structure": {"cell": {"a": 5.79, "c": 4.258}, "sites": [["Mg", "4g", 0.1708, 0.6708, 0], ["Co", "4h", 0.3624, 0.8624, 0.5], ["Si", "2b", 0, 0, 0.5]], "relaxed_in": "r²SCAN", "before_relaxation": {"source": "a calculated one from the Alexandria database", "space_group": "P4/mbm", "cell": {"a": 5.818, "c": 4.243}, "sites": [["Mg", "4g", 0.1705, 0.6705, 0], ["Co", "4h", 0.3597, 0.8597, 0.5], ["Si", "2b", 0, 0, 0.5]]}}, "values": {"formation_energy_eV_per_atom": -0.114, "energy_above_hull_meV_per_atom": 101, "cohesive_energy_eV_per_atom": 3.62, "band_gap_eV": 0.0, "states_at_fermi_level_per_eV_per_atom": 0.73, "unenhanced_sommerfeld_coefficient_mJ_per_K2_per_mol_of_atoms": 1.72, "density_g_per_cm3": 4.53, "volume_Å3_per_atom": 14.28, "magnetic_order": "antiferromagnetic", "kind_of_order_is_decided_in_this_method": true, "net_moment_μB_per_formula_unit": 0.0, "dimensions_of_bonding": 3, "is_polar": false, "nearest_neighbours_Å": {"Co–Si": 2.24, "Mg–Co": 2.64}, "neighbours": {"Mg": "6 Co (2 at 2.64 and 4 at 2.79 Å), 5 Mg (1 at 2.80 and 4 at 3.04 Å) and 4 Si at 3.02 Å", "Co": "2 Si at 2.24 Å, 1 Co at 2.25 Å and 6 Mg (2 at 2.64 and 4 at 2.79 Å)", "Si": "4 Co at 2.24 Å and 8 Mg at 3.02 Å [distorted cuboctahedron]"}, "lowest_mixture_of_other_formulas": [{"formula": "Mg2Co3Si", "space_group": "R-3m", "share_of_atoms": 0.6, "formation_energy_eV_per_atom": -0.199, "structure_is_by_analogy": true}, {"formula": "CoSi", "space_group": "P2_13", "share_of_atoms": 0.2, "formation_energy_eV_per_atom": -0.479, "structure_is_from": "the Materials Project"}, {"formula": "Mg", "share_of_atoms": 0.2}], "energy_above_that_mixture_meV_per_atom": 101}, "notes_on_the_results": {"notes": ["The relaxed crystal is itself among the listed phases, one from Alexandria."]}, "run_times": {"relaxation_and_ground_state": ["The learned potential PET-OMat, first guess at the structure, which DFT may not use (10 atoms): 10 s on 4 vCPUs (AMD EPYC).", "r²SCAN single point, 11 runs: from 7 s (10 atoms, 216 k-points, light settings) to 30 s (10 atoms, 216 k-points, spin-polarised, light settings) on 4 vCPUs (AMD EPYC), summing to 2.9 min.", "r²SCAN single point, 6 runs (20 atoms, spin-polarised): from 8 s to 15 s (both of those: 5×5×5 k-mesh, light settings) on 16 vCPUs (AMD EPYC), summing to 64 s.", "r²SCAN relaxation, 5 runs (spin-polarised): from 12 s (10 atoms, 300 k-points, 6 steps) to 18 s (10 atoms, 576 k-points, 4 steps) on 16 vCPUs (AMD EPYC), summing to 74 s.", "r²SCAN single point (10 atoms, 216 k-points, spin-polarised, light settings): 2.1 min on 4 vCPUs (AMD EPYC).", "r²SCAN single point with band energies (20 atoms, 288 k-points, bands at 97 k-points, spin-polarised): 35 s on 16 vCPUs (AMD EPYC).", "Together these used 67 vCPU-minutes."]}}